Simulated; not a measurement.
{"formula": "Ag2WO4", "space_group": "Pnnm", "property": "the electronic and static permittivities, Born charges and optical vibrations at Γ", "method": {"name": "the dielectric response, starting from the crystal as relaxed in BLYP", "program": "our DFT code", "run_in": "BLYP", "as_run": ["Our DFT code calculated the response to a field and the vibrations at Γ by perturbation theory in BLYP, for the relaxed crystal."], "by_quantity": ["birefringence: BLYP, of the electrons alone, at long wavelengths; in size", "refractive index: BLYP, of the electrons alone, at long wavelengths"], "in_general": "Perturbation theory gives the electronic permittivity and, except in most magnets, the Born charges. Where it can't take the ground state's functional, another stands in. Harmonic vibrations give the ions' part. Against measurements, r²SCAN's electronic permittivity was typically 5% off (HSE06's 2%), at worst 31% high or 66% low, and the top frequency 3%. Across 120 crystals, r²SCAN's static permittivity was typically 4% off below 20, and 21% above. Our DFT code gives the electrons' response and force constants. A repeat uses VASP. Our own scripts take slopes where runs give only forces or Berry phases, impose symmetry and sum rules, find the modes, and apply Gonze and Lee's formulas."}, "notes": ["Our DFT code calculated the response to a field and the vibrations at Γ by perturbation theory in BLYP, for the relaxed crystal."], "caution": "Some of these results are doubtful; see the notes after them.", "structure": {"cell": {"a": 6.108, "b": 10.44, "c": 13.623}, "sites": [["Ag", "2a", 0, 0, 0], ["Ag", "2c", 0, 0.5, 0], ["Ag", "4e", 0, 0, 0.2993], ["Ag", "8h", 0.0085, 0.2415, 0.1481], ["W", "4f", 0, 0.5, 0.3651], ["W", "4g", 0.4859, 0.7297, 0], ["O", "4g", 0.2854, 0.38, 0], ["O", "4g", 0.3389, 0.9143, 0], ["O", "8h", 0.1674, 0.6516, 0.3973], ["O", "8h", 0.1804, 0.1726, 0.3975], ["O", "8h", 0.196, 0.4291, 0.2832]], "relaxed_in": "BLYP", "starting_structure": "a calculated one from the Materials Project"}, "values": {"electronic_permittivity": 5.11, "static_permittivity": null, "refractive_index": 2.26, "birefringence": 0.216, "lowest_optical_vibration_at_Γ_in_cm⁻¹": -22, "highest_vibration_at_Γ_without_the_longitudinal_shift_in_cm⁻¹": 845, "highest_vibration_at_Γ_with_the_longitudinal_shift_in_cm⁻¹": 850}, "notes_on_the_results": {"notes": ["Electronic permittivity ε∞, with the ions held: 5.72 along a, 4.86 along b and 4.74 along c, with a mean of 5.11. Well below the gap and above the vibrations, the mean gives a refractive index of 2.260, and the birefringence is 0.216.", "Born charges in e, as means over directions, with their range over an element's sites: Ag +1.27 to +1.49, W +5.39 to +5.64, O −2.33 to −1.93.", "The static permittivity is too unsure to count as a result. A vibration at Γ is imaginary, at 22i cm⁻¹, so in BLYP the crystal would distort, unless zero-point motion or heat holds it. The ions' response holds only at a minimum. Moving the atoms along the vibration at 22i cm⁻¹ would lower the space group to P2_1/c. From the electrons and the real vibrations alone, the static permittivity would be 13.0 along a, 30.2 along b and 37.9 along c, with a mean of 27.0.", "Optical vibrations at Γ, without the longitudinal shift, run from 22i to 845 cm⁻¹, and number 165. Other imaginary ones lie at 17i, 10i and 6i cm⁻¹, among others. The lowest one's kinetic energy is 57% Ag, 25% O and 18% W, and the highest one's 96% O. With the field that a long polar wave brings, the highest frequency in any direction is 850 cm⁻¹.", "By site, the lowest vibration's kinetic energy is 50% Ag3, 18% O5 and 10% W2."], "on_the_method": {"caveats": ["The static permittivity is too unsure to count as a result. A vibration at Γ is imaginary, at 22i cm⁻¹, so in BLYP the crystal would distort, unless zero-point motion or heat holds it.", "Other imaginary ones lie at 17i, 10i and 6i cm⁻¹, among others."]}}, "run_times": {"this_calculation": ["Our DFT code, BLYP DFPT Γ-point phonons, permittivity and Born charges with their ground state (56 atoms, 24 k-points, further k-points of its own for the field's response): 6.9 min on 16 vCPUs (AMD EPYC).", "Our DFT code, BLYP DFPT Γ-point phonons with their ground state (56 atoms, 72 k-points): 17 min on 16 vCPUs (AMD EPYC).", "Together these used 6.3 vCPU-hours."]}}